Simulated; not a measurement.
{"formula": "TlAgTe", "space_group": "Pnma", "property": "point defect", "of": {"defect": "interstitial Ag"}, "method": {"name": "DD-RSH-CAM supercell at one k-point, with the atoms held where r²SCAN+rVV10 left them after a search in PBEsol, and corrected for its size", "program": "VASP 6.6.1, with our DFT code for the band gap and the permittivities, and pydefect 0.10.1 for the correction"}, "notes": ["Charges from +3 to −1 were calculated, in a supercell of 48 atoms whose images lie 11.7 Å apart. There, at one mean-value k-point, away from Γ, VASP relaxed ten defect structures with PBEsol, and then, with r²SCAN+rVV10, the best at each charge that the defect held. A relaxation stops, often at its first step in the second functional, once it is predicted to gain under 4 meV more in the first or 8 meV in the second, and that gain is counted. One that runs out of steps may have up to 50 meV left. The size correction (after Kumagai and Oba) uses a static permittivity of 30 to 44 by axis.", "Where Ag has a partly filled d or f shell, its levels are less sure, since its structures and spins come from semilocal functionals, and a hybrid too can misplace such a shell.", "Only its likeliest places were calculated, so a lower one may have been missed. Only the nearest neighbours are listed, so longer bonds may be left out.", "A shallow level's depth isn't the hybrid's own, since the model takes its mass and permittivity from the study in r²SCAN.", "The remaining notes are on the crystal's structure and ground state.", "r²SCAN+rVV10 puts Cu's and Ag's filled d levels too high, so such a compound's gap is typically 0.6 to 1.1 eV too narrow, and can close.", "With spin–orbit coupling a gap in r²SCAN+rVV10 is usually too narrow, so it needn't be nearer the real one than the gap without."], "structure": {"cell": {"a": 8.696, "b": 4.885, "c": 7.823}, "sites": [["Tl", "4c", 0.0144, 0.25, 0.1761], ["Ag", "4c", 0.335, 0.25, 0.916], ["Te", "4c", 0.1842, 0.25, 0.6013]], "relaxed_in": "r²SCAN+rVV10", "starting_structure": "a measured one from the Crystallography Open Database"}, "values": {"host_band_gap_eV": 1.07, "stable_charges": [1, 0], "transition_levels": [{"charges": "+1/0", "above_valence_band_eV": 1.07, "below_conduction_band_eV": 0.0, "kind": "shallow donor"}]}, "ground_state": {"method": "r²SCAN+rVV10", "program": "our DFT code", "energy_above_hull_meV_per_atom": 0, "magnetic_order": "none"}, "repeats": [{"of": "the study of a defect in DD-RSH-CAM", "report": ["Our DFT code repeated one DD-RSH-CAM run for each charge that counts, on the structure that was picked from VASP's runs, with its own PAW files. Counting from the valence-band top, it has (+1/0) shallow, under 0.01 eV from the conduction-band bottom by a hydrogen-like model (shallow, under 0.01 eV from the conduction-band bottom by a hydrogen-like model). VASP's values are in brackets. Any hydrogen-like estimate comes from our DFT code's own mass. The gap, the step from the supercell's k-point to the true valence-band top and the permittivity weren't repeated. Our DFT code's orbitals weren't examined, so VASP's runs decide which states count. A shallow level is a hydrogen-like estimate, and the search for a deeper state wasn't repeated.", "VASP finds no acceptor level, and the states that our DFT code repeated give none."], "run_times": {"this_calculation": ["Our DFT code, DD-RSH-CAM single point, 4 runs (1 k-point): from 7.0 min (49 atoms, charged cell) to 21 min (49 atoms, spin-polarised) on 16 vCPUs (Intel Xeon), summing to 47 min.", "pydefect, finite-size charge corrections, 2 runs: 2 s each on 4 vCPUs (AMD EPYC).", "Our DFT code, r²SCAN+rVV10 single point with band energies (12 atoms, 72 k-points, bands at 26 k-points): 12 s on 16 vCPUs (Intel Xeon).", "Together these used 13 vCPU-hours."]}}], "notes_on_the_results": {"notes": ["VASP then ran DD-RSH-CAM on three of the defect's structures and on the perfect cell, with the atoms held. Those are the states that were stable in r²SCAN or might become so, with any other spin that lay lowest in PBEsol but that neither of the two could hold, and the hybrid hasn't tested any other charge. The valence-band top is the perfect cell's highest level, moved by r²SCAN's step from its k-point to the true top, and the gap of 1.1 eV is DD-RSH-CAM's by our DFT code. These values leave out spin–orbit coupling, which narrows the ground state's gap by 0.25 eV. DD-RSH-CAM's share of exact exchange falls from 100% at short range to 6% at long range, which is the inverse of the crystal's electronic permittivity, and is half way between at 0.4 Å.", "As the Fermi level rises through the gap, the defect's charge goes from +1 to 0. (+1/0) is shallow: no deeper state of its electron was found, and a hydrogen-like model with a calculated band mass of 0.27 free-electron masses binds it by under 0.01 eV. No negative state was found to be stable in the gap (though the crossing (+1/−1) lies only 0.29 eV inside the conduction band).", "Counting from the valence-band top, the study from r²SCAN+rVV10's energies, in HSE06's gap of 1.1 eV, has (+1/0) shallow, under 0.01 eV from the conduction-band bottom by a hydrogen-like model.", "At a charge of +1, it has 2 Te at 2.69 to 2.74 Å, 2 Ag at 2.84 to 3.08 Å and 3 Tl at 2.89 to 2.99 Å, and one Ag atom has moved 0.7 Å away from it."], "on_the_method": {"known_error": "This sort of defect wasn't checked systematically, but donors' levels deeper than 0.1 eV were 0.4 eV from measured ones on average, and anion vacancies' 0.2 eV."}}, "run_times": {"this_property": ["Our DFT code, r²SCAN DFPT permittivity and Born charges with their ground state (12 atoms, 72 k-points, 270-point k-mesh for the density and further k-points of its own for the field's response): 2.7 min on 16 vCPUs (AMD EPYC).", "Our DFT code, RPA@r²SCAN dielectric matrix at one q-point with its ground state (12 atoms, 2 k-points, 1,386 empty bands, 150 eV screening cutoff): 65 s on 16 vCPUs (Intel Xeon).", "Our DFT code, DD-RSH-CAM single point, 2 runs (12 atoms, 54 k-points): 2.5 to 3.1 min each on 16 vCPUs (Intel Xeon).", "Our DFT code, DD-RSH-CAM's screened stand-in single point with band energies (12 atoms, 54 k-points, bands at 9 k-points): 3.6 min on 16 vCPUs (AMD EPYC).", "Our DFT code, r²SCAN single point, 2 runs (12 atoms): 9 s (45 k-points) and 13 s (128 k-points) on 4 vCPUs (Intel Xeon 6975P-C).", "Our DFT code, r²SCAN single point with band energies, 5 runs (12 atoms, 72 k-points): from 12 s (bands at 10 k-points) to 38 s (bands at 87 k-points) on 4 vCPUs, summing to 1.9 min.", "Our DFT code, HSE06 single point with band energies (12 atoms, 54 k-points, bands at 8 k-points): 5.2 min on 16 vCPUs (AMD EPYC).", "Our DFT code, HSE06 single point (12 atoms, 54 k-points): 2.1 min on 16 vCPUs (AMD EPYC).", "Our DFT code, r²SCAN single point with band energies (12 atoms, 72 k-points, bands at 4 k-points): 17 s on 4 vCPUs (AMD EPYC).", "Our DFT code, r²SCAN DFPT Γ-point phonons, permittivity and Born charges with their ground state (12 atoms, 72 k-points, 270-point k-mesh for the density and further k-points of its own for the field's response): 3.3 min on 16 vCPUs (AMD EPYC).", "pydefect, finite-size charge corrections, 12 runs: 2 to 3 s each on 4 vCPUs (AMD EPYC), summing to 27 s.", "Its runs, timed or not, include those on the perfect crystal, and the semilocal search for the defect's structures."]}}